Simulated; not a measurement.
{"formula": "In2Si2O7", "space_group": "C2/m", "property": "band gap under pressure", "method": {"name": "r²SCAN, from cells of slightly less and more volume with the shape and atoms relaxed, at 0 K", "program": "dft", "known_error": "In our tests of r²SCAN on nine mostly stiff crystals without moments, the gap's dE/d ln V was on average 1.0 eV from the measured one and its dE/dP 7 meV per GPa, though a soft crystal's error per GPa can be many times that."}, "notes": ["The remaining notes are on the crystal's structure and ground state.", "The gap in r²SCAN is typically 20 to 30% too narrow, by our tests."], "structure": {"cell": {"a": 6.65, "b": 8.634, "c": 4.711, "beta": 102.82}, "sites": [["In", "4g", 0, 0.3078, 0], ["Si", "4i", 0.2201, 0, 0.4101], ["O", "2c", 0, 0, 0.5], ["O", "4i", 0.3897, 0, 0.7171], ["O", "8j", 0.2349, 0.1558, 0.2186]], "relaxed_in": "r²SCAN", "starting_structure": "a measured one from the Crystallography Open Database"}, "values": {"gap_slope_with_pressure_meV_per_GPa": 46.7, "gap_slope_with_log_volume_eV": -7.86, "least_direct_gap_slope_with_log_volume_eV": -7.86, "hydrostatic_bulk_modulus_GPa": 168}, "ground_state": {"method": "r²SCAN", "program": "dft", "energy_above_hull_meV_per_atom": 0, "band_gap_eV": 3.63, "magnetic_order": "none"}, "notes_on_the_results": {"notes": ["With 2% less and more volume (steps of 0.02 in ln V), and the shape and atoms relaxed, the pressure changes by +3.48 and −3.24 GPa, which is a bulk modulus of 168 GPa. Each 1% of volume changes a by 0.28%, b by 0.43% and c by 0.33%, and the angles too.", "The r²SCAN gap changes by +154 meV when squeezed and by −160 meV when stretched, so dE/d ln V is −7.86 eV and dE/dP is 46.7 meV per GPa.", "The gap stays direct, so the least direct gap has nearly the same slope."]}, "run_times": {"this_property": ["r²SCAN relaxation in a fixed cell, 7 runs (11 atoms, 288 k-points): from 9 s (3 steps) to 37 s (6 steps) on 16 vCPUs, summing to 2.1 min.", "r²SCAN single point with band energies, 3 runs (11 atoms, 80 k-points, bands at 67 k-points): 6 s each on 4 vCPUs (AMD EPYC), summing to 18 s.", "Together these used 35 vCPU-minutes."]}}